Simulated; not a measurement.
{"formula": "Ca2AuIn7", "space_group": "P-4m2", "property": "electric field gradients and quadrupole couplings", "method": {"name": "r²SCAN", "program": "dft", "known_error": "These runs use's own PAW data, which differ from the ground state's."}, "notes": ["The gradients are for atoms at rest. Vzz is the tensor's principal value of largest size. A coupling is the size of eQVzz/h, for the isotope's tabulated quadrupole moment Q (Stone, IAEA, INDC(NDS)-0833, 2021). A site's number counts its element's sites in the structure's order.", "Spin–orbit coupling is left out, which can move the gradients at and beside Au and In. In our tests it moved some heavy elements' by next to nothing, and Bi's in Bi₂Se₃ by over half."], "caution": "Some of these results are doubtful; see the notes after them.", "values": {"sites": {"Ca": {"Vzz_1e21_V_per_m2": 0.9, "asymmetry": 0.57, "isotope": "43Ca", "quadrupole_coupling_size_MHz": 0.891, "highest_NQR_line_MHz": 0.184}, "Au": {"Vzz_1e21_V_per_m2": -12.3, "asymmetry": 0.0, "Vzz_axis": "along c", "isotope": "197Au", "quadrupole_coupling_size_MHz": 163, "highest_NQR_line_MHz": 81.4}, "In1": {"Vzz_1e21_V_per_m2": -10.2, "asymmetry": 0.0, "isotope": "115In", "quadrupole_coupling_size_MHz": 191, "highest_NQR_line_MHz": 31.8}, "In2": {"Vzz_1e21_V_per_m2": -6.05, "asymmetry": 0.0, "isotope": "115In", "quadrupole_coupling_size_MHz": 113, "highest_NQR_line_MHz": 18.8}, "In3": {"Vzz_1e21_V_per_m2": -6.48, "asymmetry": 0.0, "isotope": "115In", "quadrupole_coupling_size_MHz": 121, "highest_NQR_line_MHz": 20.2}, "In4": {"Vzz_1e21_V_per_m2": -6.47, "asymmetry": 0.15, "isotope": "115In", "quadrupole_coupling_size_MHz": 121, "highest_NQR_line_MHz": 20.1}, "In5": {"Vzz_1e21_V_per_m2": null}}}, "structure": {"cell": {"a": 4.633, "c": 12.443}, "sites": [["Ca", "2g", 0, 0.5, 0.2192], ["Au", "1a", 0, 0, 0], ["In", "1b", 0.5, 0.5, 0], ["In", "1c", 0.5, 0.5, 0.5], ["In", "1d", 0, 0, 0.5], ["In", "2g", 0, 0.5, 0.6456], ["In", "2g", 0, 0.5, 0.8671]], "relaxed_in": "r²SCAN", "starting_structure": "a guess, made by putting other elements into a known structure and scaling its cell"}, "ground_state": {"method": "r²SCAN", "program": "dft", "energy_above_hull_meV_per_atom": 93, "magnetic_order": "none"}, "notes_on_the_results": {"notes": ["In 10²¹ V/m², Vzz comes out as +0.29 (asymmetry 0.93) at In5. That isn't given as a value, since it changes much with the k-points.", "At Au, a coarser mesh of k-points changes the gradient by 6%.", "By Löwdin's projections in the DFT code, Au's d orbitals hold 9.68 electrons, and dxy + dx²−y² − (dxz + dyz)/2 − dz² is +0.02, with z along the axis of Vzz. These counts move charge from anions to cations, so they compare only between sites with like neighbours, and to about 0.03 electron. A positive imbalance makes Vzz more positive, but uneven p orbitals, which aren't counted, often outweigh it.", "The gradient at Au is less sure than the known error says. Those of linear gold(I) were 11 to 38% too small, and those of square-planar gold(III) up to 1.9 mm/s off, most of all where the measured one is near zero.", "At Ca, In1, In2, In3 and In4, a coarser mesh of k-points may change the gradient by up to a quarter, or by 0.04 × 10²¹ V/m² where it is small.", "Where the asymmetry is near 1, Vzz's sign and axis say little.", "The remaining notes are on the crystal's structure and ground state.", "Another structure of this formula, one built by analogy with a form of Ca₂AuGa₇, in space group P4mm, lies 45 meV per atom below the crystal."]}, "run_times": {"this_property": ["r²SCAN single point with electric field gradients (10 atoms, 1,568 k-points): 2.3 min on 4 vCPUs (Intel Xeon).", "r²SCAN single point with electric field gradients on a coarser k-mesh as a check (10 atoms, 726 k-points): 82 s on 4 vCPUs (Intel Xeon).", "r²SCAN single point (10 atoms, 324 k-points): 36 s on 4 vCPUs (AMD EPYC).", "Together these used 17 vCPU-minutes."]}}